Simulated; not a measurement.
{"formula": "La2Pd3Sn2", "space_group": "C2/m", "property": "Mössbauer parameters", "of": {"nucleus": "119Sn"}, "method": {"name": "r²SCAN", "program": "dft", "known_error": "In our tests its isomer shifts missed 27 measured ones by 0.12 mm/s on average, and its splittings were typically a quarter off, and too large for tin(II)."}, "notes": ["The parameters are for atoms at rest. Velocities are for the γ ray of 23.87 keV. The splitting has the sign of eQVzz, for the excited level's tabulated quadrupole moment Q of −132 mb (Stone, IAEA, INDC(NDS)-0833, 2021).", "The isomer shift is against CaSnO₃ or SnO₂, from the density at the nucleus by a straight line that is fitted to the measured shifts of 27 sites. How well it ranks similar crystals hasn't been tested.", "Spin–orbit coupling is left out, which can move the gradients at and beside Sn. In our tests it moved some heavy elements' by next to nothing, and Bi's in Bi₂Se₃ by over half."], "values": {"sites": {"Sn": {"isomer_shift_mm_per_s": 1.87, "quadrupole_splitting_mm_per_s": 1.17, "Vzz_1e21_V_per_m2": -13.9, "asymmetry": 0.32, "Vzz_axis": "at 54° to its shortest bond (to Pd)"}}}, "structure": {"cell": {"a": 11.613, "b": 4.238, "c": 7.234, "beta": 114.24}, "sites": [["La", "4i", 0.3722, 0, 0.2416], ["Pd", "2a", 0, 0, 0], ["Pd", "4i", 0.1023, 0, 0.4318], ["Sn", "4i", 0.3455, 0, 0.7593]], "relaxed_in": "r²SCAN", "starting_structure": "a calculated one from the Alexandria database"}, "ground_state": {"method": "r²SCAN", "program": "dft", "energy_above_hull_meV_per_atom": 83, "magnetic_order": "none"}, "notes_on_the_results": {"notes": ["By Löwdin's projections, Sn's valence shell holds 1.40 s and 2.90 p electrons, of which the p orbital along the axis of Vzz holds 1.06 electrons, and the two across it 0.92 each on average. These counts move charge from anions to cations, so they compare only between sites with like neighbours, and to about 0.03 electron. In our tests an imbalance of under 0.2 electron followed the gradient poorly. In a few test crystals an s electron was worth about +3.6 mm/s of shift, and a p electron −0.4."]}, "run_times": {"this_property": ["r²SCAN single point with electric field gradients, 2 runs (7 atoms): 17 s (1,323 k-points) and 33 s (2,400 k-points) on 16 vCPUs (AMD EPYC).", "r²SCAN single point (7 atoms, 576 k-points): 14 s on 16 vCPUs (AMD EPYC).", "Together these used 17 vCPU-minutes."]}}